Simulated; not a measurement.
{"formula": "Ti6Co5Rh", "space_group": "Immm", "property": "orbital make-up of the electronic states", "method": {"name": "r²SCAN, with Löwdin's projections of the states", "program": "our DFT code", "known_error": "In our tests on 61 crystals, our DFT code and VASP agreed within 0.05 eV on a centre and 1 point on a share nine times in ten, but another choice of orbitals often changes a share by 10 to 60% of itself, and typically moves a centre by 0.1 eV, or by 0.3 for an early metal's d and 0.7 for a metal's p."}, "notes": ["Our DFT code projects the states on free atoms' orbitals, made orthogonal by Löwdin's method, and our own script averages over energy, so counts and shares are approximate.", "A shell's centre is the mean energy of the middle 80% of its filled states, over all its element's atoms, and its marks are the means around their 10% and 90% points. Its count includes its share of the bonds, so a formally empty shell has one too.", "Energies are from the Fermi level, and states are counted down to −12 eV, or −17 for Ti 3d. A shell may have gaps between its marks, so its centre is a mean and needn't be a level. Weight in a distant band can pull a mark far out, and the centre too.", "Densities of states are of both spins, and are converged to about 5%, except beside narrow peaks and in dips. Those at the Fermi level are averaged over about 0.1 eV, so beside a steep edge they take in its tail.", "The rest of the states lies in shells that aren't named, such as most elements' outer s, or in no orbital, as between the atoms. Most metals' empty p shells aren't projected on, so their neighbours' counts and shares take in part of that weight.", "The remaining notes are on the crystal's structure and ground state.", "r²SCAN puts the magnetic metals Cr, Fe and Co too low in energy beside many of their compounds, so one that has been made can seem unstable, most of all where that element is among its competing phases.", "r²SCAN can give a metal moments that are too large, or that the real one lacks, and can choose the wrong order."], "structure": {"cell": {"a": 4.252, "b": 6.018, "c": 12.769}, "sites": [["Ti", "4g", 0, 0.2435, 0], ["Ti", "8l", 0, 0.2532, 0.3306], ["Co", "2b", 0, 0.5, 0.5], ["Co", "4i", 0, 0, 0.1659], ["Co", "4j", 0.5, 0, 0.3341], ["Rh", "2c", 0.5, 0.5, 0]], "relaxed_in": "r²SCAN", "starting_structure": "a calculated one from the Alexandria database"}, "values": {"filled_shells": {"Ti 3d": {"electrons_per_atom": 2.9, "centre_eV": -2.38, "lower_mark_eV": -4.4, "upper_mark_eV": -0.5}, "Co 3d": {"electrons_per_atom": 7.8, "centre_eV": -2.66, "lower_mark_eV": -4.1, "upper_mark_eV": -1.5}, "Rh 4d": {"electrons_per_atom": 8.3, "centre_eV": -3.76, "lower_mark_eV": -4.8, "upper_mark_eV": -2.1}}, "states_at_the_fermi_level_per_eV_per_atom": 0.64, "mean_states_per_eV_per_atom_in_ranges_from_the_fermi_level": {"−1.5 to 0 eV": 0.62, "−0.3 to 0 eV": 0.59, "0 to 0.3 eV": 0.72, "0 to 1.5 eV": 1.41}, "shares_at_the_fermi_level_percent": {"Ti 3d": 68, "Co 3d": 14, "Rh 4d": 2, "the rest": 15}, "states_at_the_fermi_level_per_eV_per_atom_of_its_element": {"Ti 3d": 0.87, "Co 3d": 0.22, "Rh 4d": 0.16}}, "ground_state": {"method": "r²SCAN", "program": "our DFT code", "energy_above_hull_meV_per_atom": 1, "magnetic_order": "ferromagnetic"}, "notes_on_the_results": {"notes": ["Within 1.5 eV of the Fermi level the density of states, per eV and atom and averaged over about 0.1 eV, is highest (2.64) at +1.25 eV. Within 1.5 eV of the Fermi level it is lowest (0.42) at −0.65 eV."]}, "run_times": {"this_property": ["Our DFT code, r²SCAN single point with density of states (12 atoms, 9×9×9 k-mesh, 16×16×16 k-mesh for the density of states, spin-polarised): 2.1 min on 16 vCPUs (AMD EPYC)."]}}